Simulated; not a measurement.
{"series": "Wet etching by water, with 3 further water molecules: SiH₂(OH) bound to a dopant", "what_changes": "the group that leaves", "about": "These values are gathered from the members' own records, and the series may have further members that aren't given here. A pair of members is compared in the methods that have both. The methods disagree on it if two put it in opposite orders, each by more than any stated margin, and it's otherwise too close to tell if one is within that margin. Signs are counted likewise. A percentage is null where the mean size is within the margin. Agreement between methods doesn't show that they're right.", "quantities": [{"quantity": "the free-energy barrier at 25 °C, in kJ/mol, as the largest rise from the separate reactants, their complex or an intermediate", "methods_and_checks": ["Each cluster is a free molecule, whose name gives the bond that breaks after a dash, or as atoms 1 and 2 of its SMILES, and one step's rate isn't a film's etch rate. The functionals' values are def2-TZVPD single points by PySCF 2.15.1, in SMD water unless another continuum is named, on B3LYP-D4's structures, which a learned potential proposed, and with B3LYP-D4's vibrations. Any CCSD(T) is Psi4 1.11's DLPNO, with MP2's correction to the basis limit and ωB97M-V's solvation. The separate reactants are the cluster alone, and the etchant with its waters, each at 1 mol/L but for water, which is pure. Every method's barrier is along the path whose top is the lowest found by ωB97M-V, though it may start from a minimum beside that path, and every method's highest free energy is on that same path, which needn't be the lowest by the other methods. These calculations missed their check against measurements. ωB97M-V's barriers are 13 kJ/mol (17%) off on average for molecules in water, and order 49 of 53 clearly different pairs rightly, but its differences are about as far off as the measured ones are large. Against films' etch rates it's 27 kJ/mol (30%) off for Si, Ge and their compounds, and 44 (54%) too low for metals' oxides. It orders only 24 of 35 clear pairs of films rightly, and wrongly makes nitride faster than silica in dilute HF, and Ge slower than Si in H₂O₂."], "members": [{"member": "SiH₂(OH)–SiH₃", "note": "Direct.", "ωB97M-V": 101.8, "PBE0-D3(BJ)": 101.2, "r²SCAN-D4": 98.8, "LC-ωPBE-D3(BJ)": 117.7, "CCSD(T)": 114.3, "ωB97M-V in C-PCM": 110.2}, {"member": "SiH₂(OH)–BH₃⁻", "note": "Direct.", "ωB97M-V": 146.5, "PBE0-D3(BJ)": 129.8, "r²SCAN-D4": 118.2, "LC-ωPBE-D3(BJ)": 140.1, "CCSD(T)": 148.1, "ωB97M-V in C-PCM": 143.8}, {"member": "SiH₂(OH)–PH₂", "note": "Associative.", "ωB97M-V": 99.1, "PBE0-D3(BJ)": 88.8, "r²SCAN-D4": 82.8, "LC-ωPBE-D3(BJ)": 96.6, "CCSD(T)": 107.5, "ωB97M-V in C-PCM": 107.5}, {"member": "SiH₂(OH)–AsH₂", "note": "Direct.", "ωB97M-V": 77.1, "PBE0-D3(BJ)": 76.5, "r²SCAN-D4": 72.1, "LC-ωPBE-D3(BJ)": 82.9, "CCSD(T)": 84.5, "ωB97M-V in C-PCM": 76.5}, {"member": "SiH₂(OH)–SbH₂", "note": "Direct.", "ωB97M-V": 62.2, "PBE0-D3(BJ)": 60.4, "r²SCAN-D4": 55.7, "LC-ωPBE-D3(BJ)": 66.2, "CCSD(T)": 69.7, "ωB97M-V in C-PCM": 59.2}], "agreement": {"margin": 4.0, "all methods": {"on_each_member's_sign": {"agree": 5, "disagree": 0}, "on_each_pair's_order": {"agree": 9, "disagree": 0, "too_close_to_tell": 1}}, "PBE0-D3(BJ) against ωB97M-V": {"on_each_member's_sign": {"agree": 5, "disagree": 0}, "on_each_pair's_order": {"agree": 9, "disagree": 0, "too_close_to_tell": 1}, "mean_difference": -6.0, "mean_absolute_difference_as_percent_of_the_mean_size": 6.2, "mean_absolute_difference_in_changes_between_members_as_percent_of_their_mean_size": 21.7}, "r²SCAN-D4 against ωB97M-V": {"on_each_member's_sign": {"agree": 5, "disagree": 0}, "on_each_pair's_order": {"agree": 9, "disagree": 0, "too_close_to_tell": 1}, "mean_difference": -11.8, "mean_absolute_difference_as_percent_of_the_mean_size": 12.1, "mean_absolute_difference_in_changes_between_members_as_percent_of_their_mean_size": 32.0}, "LC-ωPBE-D3(BJ) against ωB97M-V": {"on_each_member's_sign": {"agree": 5, "disagree": 0}, "on_each_pair's_order": {"agree": 9, "disagree": 0, "too_close_to_tell": 1}, "mean_difference": 3.36, "mean_absolute_difference_as_percent_of_the_mean_size": 7.1, "mean_absolute_difference_in_changes_between_members_as_percent_of_their_mean_size": 27.4}, "CCSD(T) against ωB97M-V": {"on_each_member's_sign": {"agree": 5, "disagree": 0}, "on_each_pair's_order": {"agree": 9, "disagree": 0, "too_close_to_tell": 1}, "mean_difference": 7.48, "mean_absolute_difference_as_percent_of_the_mean_size": 7.7, "mean_absolute_difference_in_changes_between_members_as_percent_of_their_mean_size": 11.8}, "ωB97M-V in C-PCM against ωB97M-V": {"on_each_member's_sign": {"agree": 5, "disagree": 0}, "on_each_pair's_order": {"agree": 9, "disagree": 0, "too_close_to_tell": 1}, "mean_difference": 2.1, "mean_absolute_difference_as_percent_of_the_mean_size": 4.7, "mean_absolute_difference_in_changes_between_members_as_percent_of_their_mean_size": 17.5}}}, {"quantity": "the path's highest free energy above the separate reactants at 25 °C, in kJ/mol", "methods_and_checks": ["Each cluster is a free molecule, whose name gives the bond that breaks after a dash, or as atoms 1 and 2 of its SMILES, and one step's rate isn't a film's etch rate. The functionals' values are def2-TZVPD single points by PySCF 2.15.1, in SMD water unless another continuum is named, on B3LYP-D4's structures, which a learned potential proposed, and with B3LYP-D4's vibrations. Any CCSD(T) is Psi4 1.11's DLPNO, with MP2's correction to the basis limit and ωB97M-V's solvation. The separate reactants are the cluster alone, and the etchant with its waters, each at 1 mol/L but for water, which is pure. Every method's barrier is along the path whose top is the lowest found by ωB97M-V, though it may start from a minimum beside that path, and every method's highest free energy is on that same path, which needn't be the lowest by the other methods. These calculations missed their check against measurements. ωB97M-V's barriers are 13 kJ/mol (17%) off on average for molecules in water, and order 49 of 53 clearly different pairs rightly, but its differences are about as far off as the measured ones are large. Against films' etch rates it's 27 kJ/mol (30%) off for Si, Ge and their compounds, and 44 (54%) too low for metals' oxides. It orders only 24 of 35 clear pairs of films rightly, and wrongly makes nitride faster than silica in dilute HF, and Ge slower than Si in H₂O₂."], "members": [{"member": "SiH₂(OH)–SiH₃", "ωB97M-V": 101.8, "PBE0-D3(BJ)": 101.2, "r²SCAN-D4": 98.8, "LC-ωPBE-D3(BJ)": 117.7, "CCSD(T)": 114.3, "ωB97M-V in C-PCM": 110.2}, {"member": "SiH₂(OH)–BH₃⁻", "ωB97M-V": 146.5, "PBE0-D3(BJ)": 129.8, "r²SCAN-D4": 118.2, "LC-ωPBE-D3(BJ)": 140.1, "CCSD(T)": 148.1, "ωB97M-V in C-PCM": 143.8}, {"member": "SiH₂(OH)–PH₂", "ωB97M-V": 99.1, "PBE0-D3(BJ)": 88.8, "r²SCAN-D4": 82.8, "LC-ωPBE-D3(BJ)": 96.6, "CCSD(T)": 107.5, "ωB97M-V in C-PCM": 107.5}, {"member": "SiH₂(OH)–AsH₂", "ωB97M-V": 77.1, "PBE0-D3(BJ)": 76.5, "r²SCAN-D4": 72.1, "LC-ωPBE-D3(BJ)": 82.9, "CCSD(T)": 84.5, "ωB97M-V in C-PCM": 76.5}, {"member": "SiH₂(OH)–SbH₂", "ωB97M-V": 62.2, "PBE0-D3(BJ)": 60.4, "r²SCAN-D4": 55.7, "LC-ωPBE-D3(BJ)": 66.2, "CCSD(T)": 69.7, "ωB97M-V in C-PCM": 59.2}], "agreement": {"margin": 4.0, "all methods": {"on_each_member's_sign": {"agree": 5, "disagree": 0}, "on_each_pair's_order": {"agree": 9, "disagree": 0, "too_close_to_tell": 1}}, "PBE0-D3(BJ) against ωB97M-V": {"on_each_member's_sign": {"agree": 5, "disagree": 0}, "on_each_pair's_order": {"agree": 9, "disagree": 0, "too_close_to_tell": 1}, "mean_difference": -6.0, "mean_absolute_difference_as_percent_of_the_mean_size": 6.2, "mean_absolute_difference_in_changes_between_members_as_percent_of_their_mean_size": 21.7}, "r²SCAN-D4 against ωB97M-V": {"on_each_member's_sign": {"agree": 5, "disagree": 0}, "on_each_pair's_order": {"agree": 9, "disagree": 0, "too_close_to_tell": 1}, "mean_difference": -11.8, "mean_absolute_difference_as_percent_of_the_mean_size": 12.1, "mean_absolute_difference_in_changes_between_members_as_percent_of_their_mean_size": 32.0}, "LC-ωPBE-D3(BJ) against ωB97M-V": {"on_each_member's_sign": {"agree": 5, "disagree": 0}, "on_each_pair's_order": {"agree": 9, "disagree": 0, "too_close_to_tell": 1}, "mean_difference": 3.36, "mean_absolute_difference_as_percent_of_the_mean_size": 7.1, "mean_absolute_difference_in_changes_between_members_as_percent_of_their_mean_size": 27.4}, "CCSD(T) against ωB97M-V": {"on_each_member's_sign": {"agree": 5, "disagree": 0}, "on_each_pair's_order": {"agree": 9, "disagree": 0, "too_close_to_tell": 1}, "mean_difference": 7.48, "mean_absolute_difference_as_percent_of_the_mean_size": 7.7, "mean_absolute_difference_in_changes_between_members_as_percent_of_their_mean_size": 11.8}, "ωB97M-V in C-PCM against ωB97M-V": {"on_each_member's_sign": {"agree": 5, "disagree": 0}, "on_each_pair's_order": {"agree": 9, "disagree": 0, "too_close_to_tell": 1}, "mean_difference": 2.1, "mean_absolute_difference_as_percent_of_the_mean_size": 4.7, "mean_absolute_difference_in_changes_between_members_as_percent_of_their_mean_size": 17.5}}}, {"quantity": "the free energy of the whole reaction with the neutral reagent, between separate molecules with no explicit water at 25 °C, in kJ/mol", "methods_and_checks": ["Each cluster is a free molecule, whose name gives the bond that breaks after a dash, or as atoms 1 and 2 of its SMILES, and one step's rate isn't a film's etch rate. The functionals' values are def2-TZVPD single points by PySCF 2.15.1, in SMD water unless another continuum is named, on B3LYP-D4's structures, which a learned potential proposed, and with B3LYP-D4's vibrations. Any CCSD(T) is Psi4 1.11's DLPNO, with MP2's correction to the basis limit and ωB97M-V's solvation. The separate reactants are the cluster alone, and the etchant with its waters, each at 1 mol/L but for water, which is pure.", "Against eight measured equilibria, ωB97M-V's net reactions are 28 kJ/mol (109%) too favourable for the four in which HF replaces a borate's OH, and 6 (47%) off on average for the rest."], "members": [{"member": "SiH₂(OH)–SiH₃", "ωB97M-V": -119.4, "PBE0-D3(BJ)": -98.7, "r²SCAN-D4": -112.8, "LC-ωPBE-D3(BJ)": -105.2, "CCSD(T)": -114.3, "ωB97M-V in C-PCM": -123.4}, {"member": "SiH₂(OH)–BH₃⁻", "ωB97M-V": -101.6, "PBE0-D3(BJ)": -87.7, "r²SCAN-D4": -99.8, "LC-ωPBE-D3(BJ)": -93.5, "CCSD(T)": -99.8, "ωB97M-V in C-PCM": -100.9}, {"member": "SiH₂(OH)–PH₂", "ωB97M-V": -88.4, "PBE0-D3(BJ)": -72.6, "r²SCAN-D4": -83.2, "LC-ωPBE-D3(BJ)": -79.0, "CCSD(T)": -85.4, "ωB97M-V in C-PCM": -93.8}, {"member": "SiH₂(OH)–AsH₂", "ωB97M-V": -82.7, "PBE0-D3(BJ)": -67.6, "r²SCAN-D4": -78.7, "LC-ωPBE-D3(BJ)": -74.6, "CCSD(T)": -79.4, "ωB97M-V in C-PCM": -87.2}, {"member": "SiH₂(OH)–SbH₂", "ωB97M-V": -86.1, "PBE0-D3(BJ)": -68.7, "r²SCAN-D4": -81.3, "LC-ωPBE-D3(BJ)": -77.3, "CCSD(T)": -81.2, "ωB97M-V in C-PCM": -90.2}], "agreement": {"margin": 4.0, "all methods": {"on_each_member's_sign": {"agree": 5, "disagree": 0}, "on_each_pair's_order": {"agree": 8, "disagree": 0, "too_close_to_tell": 2}}, "PBE0-D3(BJ) against ωB97M-V": {"on_each_member's_sign": {"agree": 5, "disagree": 0}, "on_each_pair's_order": {"agree": 8, "disagree": 0, "too_close_to_tell": 2}, "mean_difference": 16.6, "mean_absolute_difference_as_percent_of_the_mean_size": 17.3, "mean_absolute_difference_in_changes_between_members_as_percent_of_their_mean_size": 17.9}, "r²SCAN-D4 against ωB97M-V": {"on_each_member's_sign": {"agree": 5, "disagree": 0}, "on_each_pair's_order": {"agree": 8, "disagree": 0, "too_close_to_tell": 2}, "mean_difference": 4.48, "mean_absolute_difference_as_percent_of_the_mean_size": 4.7, "mean_absolute_difference_in_changes_between_members_as_percent_of_their_mean_size": 12.1}, "LC-ωPBE-D3(BJ) against ωB97M-V": {"on_each_member's_sign": {"agree": 5, "disagree": 0}, "on_each_pair's_order": {"agree": 8, "disagree": 0, "too_close_to_tell": 2}, "mean_difference": 9.72, "mean_absolute_difference_as_percent_of_the_mean_size": 10.2, "mean_absolute_difference_in_changes_between_members_as_percent_of_their_mean_size": 15.2}, "CCSD(T) against ωB97M-V": {"on_each_member's_sign": {"agree": 5, "disagree": 0}, "on_each_pair's_order": {"agree": 8, "disagree": 0, "too_close_to_tell": 2}, "mean_difference": 3.62, "mean_absolute_difference_as_percent_of_the_mean_size": 3.8, "mean_absolute_difference_in_changes_between_members_as_percent_of_their_mean_size": 9.6}, "ωB97M-V in C-PCM against ωB97M-V": {"on_each_member's_sign": {"agree": 5, "disagree": 0}, "on_each_pair's_order": {"agree": 8, "disagree": 0, "too_close_to_tell": 2}, "mean_difference": -3.46, "mean_absolute_difference_as_percent_of_the_mean_size": 3.9, "mean_absolute_difference_in_changes_between_members_as_percent_of_their_mean_size": 14.3}}}]}